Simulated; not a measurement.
{"formula": "FeGa2Al6", "space_group": "P-62m", "property": "magnetic moments under pressure", "method": {"name": "r²SCAN, from cells of slightly less and more volume with the shape and atoms relaxed, at 0 K", "program": "dft", "known_error": "In our tests of r²SCAN on three strongly magnetic metals, the net moment's fall with pressure was within 12% of the measured one in two of them, but three times too small in YFe₂, and in 29 crystals whose d ln m/d ln V was 1 or more, another meta-GGA found no magnetic order in half, and typically differed by a factor of two in the rest."}, "notes": ["The remaining notes are on the crystal's structure and ground state.", "r²SCAN puts the magnetic metals Cr, Fe and Co too low in energy beside many of their compounds, so one that has been made can seem unstable, most of all where that element is among its competing phases.", "r²SCAN can give a metal moments that are too large, or that the real one lacks, and can choose the wrong order."], "values": {"log_moment_slope_with_log_volume": 2.9, "hydrostatic_bulk_modulus_GPa": 87.2}, "structure": {"cell": {"a": 6.999, "c": 3.274}, "sites": [["Fe", "1a", 0, 0, 0], ["Ga", "2d", "1/3", "2/3", 0.5], ["Al", "3f", 0.362, 0, 0], ["Al", "3g", 0.7439, 0, 0.5]], "relaxed_in": "r²SCAN", "starting_structure": "a calculated one from the Alexandria database"}, "ground_state": {"method": "r²SCAN", "program": "dft", "energy_above_hull_meV_per_atom": 57, "magnetic_order": "antiferromagnetic"}, "notes_on_the_results": {"notes": ["With 2% less and more volume (steps of 0.02 in ln V), and the shape and atoms relaxed, in the same magnetic order, the pressure changes by +1.83 and −1.66 GPa, which is a bulk modulus of 87.2 GPa. Each 1% of volume changes a by 0.24% and c by 0.52%.", "The integral of the spin density's size, which is 0.15 μB per atom, changes by −5.72% when squeezed and by +5.90% when stretched, so d ln m/d ln V is 2.90."]}, "run_times": {"this_property": ["r²SCAN relaxation in a fixed cell, 8 runs (18 atoms, 330 k-points, spin-polarised): from 34 s (1 step) to 69 s (4 steps) on 16 vCPUs (AMD EPYC), summing to 7.1 min."]}}